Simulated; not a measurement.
{"formula": "AuSn4", "space_group": "Ccce", "property": "relaxed structure and ground state", "method": {"name": "r²SCAN+rVV10", "program": "dft", "spin_orbit_shift_from": {"band gap": "r²SCAN+rVV10+SOC", "formation energy": "r²SCAN+rVV10+SOC"}, "in_general": "The crystal is relaxed with density functional theory in a plane-wave PAW code, using r²SCAN+rVV10, with spin. That is r²SCAN, a meta-GGA functional, with the nonlocal rVV10 term for dispersion forces. DFT starts from a learned potential's guess (PET-MAD or PET-OMat) where that lies near the starting structure, and from the starting structure too where the guess goes far. A few collinear magnetic orders are tried wherever a moment survives, and the relaxation keeps the starting symmetry unless such an order lowers it. All this is at 0 K, for perfectly ordered crystals, without zero-point energy, spin–orbit coupling or a Hubbard U."}, "structure": {"origin_choice": 2, "cell": {"a": 6.539, "b": 11.78, "c": 6.498}, "sites": [["Au", "4a", 0, 0.25, 0.25], ["Sn", "16i", 0.164, 0.119, 0.585]], "relaxed_in": "r²SCAN+rVV10", "starting_structure": "a calculated one from the Materials Project", "before_relaxation": {"space_group": "Ccce", "origin_choice": 2, "cell": {"a": 6.494, "b": 11.966, "c": 6.567}, "sites": [["Au", "4a", 0, 0.25, 0.25], ["Sn", "16i", 0.1645, 0.119, 0.5827]]}}, "values": {"volume_Å3_per_atom": 25.03, "density_g_per_cm3": 8.91, "formation_energy_eV_per_atom": -0.009, "cohesive_energy_eV_per_atom": 3.55, "band_gap_eV": 0.0, "formation_energy_with_spin_orbit_eV_per_atom": -0.013, "band_gap_with_spin_orbit_eV": 0.0, "magnetic_order": "none"}, "measured": ["Measured at an unlisted temperature, in space group Aea2: a = 6.512 Å, b = 6.516 Å and c = 11.707 Å (Journal of the Less Common Metals, 1984; COD 1510307). The relaxed volume is 0.8% larger. The relaxed crystal is more symmetric than the measured one: its cell's shape differs by strains of up to 0.5%, and its atoms are displaced by up to 0.09 Å."], "notes_on_the_results": {"notes": ["Relaxed AuSn₄: space group Ccce, 10 atoms in the primitive cell, 25.03 Å³ per atom, 8.91 g/cm³", "Neighbours: Au has 8 Sn (4 at 2.88 and 4 at 2.89 Å) [square antiprism]. Sn has 2 Au at 2.88 and 2.89 Å and 7 Sn (2 at 3.02 to 3.03 and 5 at 3.44 to 3.47 Å).", "Formation energy: −0.009 eV per atom, from fcc Au (space group Fm-3m) and grey Sn (space group Fd-3m).", "Magnetism: no moments survive from a start with parallel spins.", "Band gap (r²SCAN+rVV10): none, so it is a metal. The density of states at the Fermi level, averaged over about 0.1 eV, is 0.41 per eV per atom.", "In r²SCAN+rVV10 it is a metal with spin–orbit coupling and without it. The coupling hardly changes the density of states at the Fermi level.", "In r²SCAN+rVV10 the coupling lowers the formation energy by 0.004 eV per atom, to −0.013."]}, "run_times": {"this_calculation": ["The learned potential PET-MAD, first guess at the structure, which DFT may not use (10 atoms): 12 s on 4 vCPUs (AMD EPYC).", "r²SCAN+rVV10 single point, 2 runs (10 atoms): 8 s (128 k-points, light settings) and 25 s (36 k-points, spin-polarised) on 4 vCPUs (Intel Xeon).", "r²SCAN+rVV10 single point, 2 runs (10 atoms): 13 s (128 k-points, spin-polarised, light settings) and 17 s (360 k-points) on 16 vCPUs (Intel Xeon).", "r²SCAN+rVV10 relaxation, 2 runs (10 atoms): 10 s (360 k-points, 5 steps) and 28 s (144 k-points, 7 steps) on 16 vCPUs.", "r²SCAN+rVV10 single point with band energies (10 atoms, 180 k-points, bands at 166 k-points): 36 s on 16 vCPUs (Intel Xeon).", "r²SCAN+rVV10 single point with density of states (10 atoms, 90 k-points, 720-point k-mesh for the density of states): 8 s on 16 vCPUs (AMD EPYC).", "r²SCAN+rVV10+SOC single point with density of states (10 atoms, 90 k-points, 720-point k-mesh for the density of states): 56 s on 16 vCPUs (Intel Xeon).", "Together these used 48 vCPU-minutes."]}}